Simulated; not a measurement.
{"formula": "Hf4O", "space_group": "Cmce", "property": "relaxed structure and formation energy", "method": {"name": "r²SCAN", "program": "dft", "known_error": "On compounds other than oxides and halides in our tests, it missed measured formation enthalpies by 0.06 eV per atom and volumes by 1.6% on average. Its competing phases and elements may have used any of our builds. Put on one zero, their energies agreed within 0.13 meV per atom in nine of ten, but about one magnetic run in fifty ended in another state."}, "notes": ["A learned potential took the relaxation's first steps, and DFT finished it. No distortion of lower symmetry was looked for, except any that an order of spins or orbitals brings, so the crystal may be unstable against one.", "The values with spin–orbit coupling rest on a further run, with no atom moved. All the others leave it out.", "The hull is built from a list of measured and predicted phases of these elements, in the same method. Most of those were relaxed by a learned potential and then loosely by DFT, which in a few left the potential's cell as it was.", "In our tests the cohesive energies of 22 transition metals missed by 0.4 eV per atom on average, and a compound carries its elements' errors in proportion.", "The states at the Fermi level are averaged over about 0.1 eV.", "A label such as Hf1 counts that element's sites, in the structure's order.", "The formation energy is relative to hcp Hf and O₂ molecules."], "caution": "Some of these results are doubtful; see the notes after them.", "values": {"formation_energy_eV_per_atom": -1.177, "energy_above_hull_meV_per_atom": 8, "cohesive_energy_eV_per_atom": 6.83, "band_gap_eV": 0.0, "states_at_fermi_level_per_eV_per_atom": 0.43, "unenhanced_sommerfeld_coefficient_mJ_per_K2_per_mol_of_atoms": 1.02, "density_g_per_cm3": 13.29, "volume_Å3_per_atom": 18.24, "magnetic_order": "none", "formation_energy_with_spin_orbit_eV_per_atom": -1.176, "band_gap_with_spin_orbit_eV": 0.0, "states_at_fermi_level_with_spin_orbit_per_eV_per_atom": 0.45, "dimensions_of_bonding": 3, "is_polar": false, "nearest_neighbours_Å": {"Hf–O": 2.24}, "neighbours": {"Hf1": "2 O at 2.24 Å (133° apart) and 12 Hf at 3.11 to 3.24 Å", "Hf2": "1 O at 2.27 Å and 12 Hf at 3.14 to 3.24 Å", "O": "6 Hf (4 at 2.24 and 2 at 2.27 Å) [OHf₆ octahedron]"}, "lowest_mixture_of_other_formulas": [{"formula": "Hf6O", "space_group": "P-31c", "share_of_atoms": 0.891, "formation_energy_eV_per_atom": -0.865, "structure_is_by_analogy": true}, {"formula": "HfO2", "space_group": "P2_1/c", "share_of_atoms": 0.109, "formation_energy_eV_per_atom": -3.802, "structure_is_from": "the Materials Project"}], "energy_above_that_mixture_meV_per_atom": 8}, "structure": {"cell": {"a": 6.432, "b": 11.178, "c": 5.075}, "sites": [["Hf", "8e", 0.25, 0.0806, 0.25], ["Hf", "8f", 0, 0.1674, 0.7457], ["O", "4a", 0, 0, 0]], "relaxed_in": "r²SCAN", "before_relaxation": {"source": "a calculated one from the Alexandria database", "space_group": "Cmce", "cell": {"a": 6.444, "b": 11.212, "c": 5.097}, "sites": [["Hf", "8e", 0.25, 0.0811, 0.25], ["Hf", "8f", 0, 0.1675, 0.7453], ["O", "4a", 0, 0, 0]]}}, "notes_on_the_results": {"notes": ["Another structure of this formula, one built by analogy with a form of Zr₄O, in space group R-3, lies 5 meV per atom below the crystal. That structure has a formation energy of −1.182 eV per atom and 18.2 Å³ per atom, and is listed with 15 atoms in its primitive cell. On its own mesh of k-points, that structure's gap is zero in r²SCAN.", "No lower state came from starting with parallel spins."]}, "run_times": {"relaxation_and_ground_state": ["The learned potential PET-MAD, first guess at the structure, which DFT may not use (10 atoms): 16 s on 4 vCPUs (Intel Xeon).", "r²SCAN single point, 5 runs (10 atoms): from 12 s (192 k-points, light settings) to 30 s (192 k-points, spin-polarised, light settings) on 4 vCPUs, summing to 94 s.", "r²SCAN relaxation (10 atoms, 216 k-points, 5 steps): 40 s on 4 vCPUs (AMD EPYC).", "r²SCAN single point with band energies (10 atoms, 252 k-points, bands at 202 k-points): 1.8 min on 4 vCPUs (Intel Xeon Platinum 8175M).", "r²SCAN single point with density of states (10 atoms, 150 k-points, 1,200-point k-mesh for the density of states): 33 s on 4 vCPUs (Intel Xeon Platinum 8488C).", "r²SCAN+SOC single point with density of states (10 atoms, 150 k-points, 1,200-point k-mesh for the density of states): 4.2 min on 4 vCPUs (Intel Xeon Platinum 8375C).", "Together these used 36 vCPU-minutes."]}}